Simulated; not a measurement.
{"formula": "W2O3(PO4)2", "space_group": "Pnma", "property": "point defect", "of": {"defect": "Mo on W's site", "site": ["W", "4c", 0.1975, 0.25, 0.597]}, "method": {"name": "r²SCAN supercell at one k-point, searched from several starting structures in PBEsol, relaxed in VASP, given its energies by single points in our DFT code, corrected for its size, and set against HSE06's band edges", "program": "VASP 6.6.1 for the supercells' structures, with our DFT code for their energies, our DFT code for the band edges and the permittivity, and pydefect 0.10.1 for the correction", "known_error": "Twenty-nine levels of Ti to Cu, nearly all in tetrahedral semiconductors, were 0.2 eV from measured ones on average, but both in gaps of over 3.5 eV were 0.8 too high; formation energies were 0.5 eV off for Schottky and Frenkel pairs, nearly all in halides, and a like calculation of neutral oxygen vacancies was 0.8 eV off; those tests had no 4d or 5d guest. All those tests but the oxygen vacancies' had VASP's energies for the supercells, and not our DFT code's. The cells weren't relaxed again in our DFT code, which would usually change the energies only slightly."}, "notes": ["Where Mo has a partly filled d or f shell, its levels are less sure, since r²SCAN misplaces such a shell.", "The remaining notes are on the crystal's structure and ground state.", "The gap in r²SCAN is typically 20 to 30% too narrow, by our tests."], "caution": "Some of these results are doubtful; see the notes after them.", "structure": {"cell": {"a": 15.841, "b": 6.256, "c": 8.019}, "sites": [["W", "4c", 0.0606, 0.25, 0.2356], ["W", "4c", 0.1975, 0.25, 0.597], ["P", "4c", 0.2449, 0.25, 0.003], ["P", "4c", 0.4153, 0.25, 0.5915], ["O", "4c", 0.1043, 0.25, 0.6985], ["O", "4c", 0.1525, 0.25, 0.0399], ["O", "4c", 0.157, 0.25, 0.376], ["O", "4c", 0.2617, 0.25, 0.8148], ["O", "4c", 0.3278, 0.25, 0.5176], ["O", "4c", 0.4813, 0.25, 0.453], ["O", "4c", 0.4881, 0.25, 0.1097], ["O", "8d", 0.0683, 0.5556, 0.206], ["O", "8d", 0.2095, 0.556, 0.5818]], "relaxed_in": "r²SCAN", "starting_structure": "a calculated one from the Materials Project"}, "values": {"host_band_gap_eV": 3.96, "stable_charges": null, "transition_levels": [{"charges": "0/-1", "above_valence_band_eV": 3.33, "below_conduction_band_eV": 0.63}], "formation_energy_with_fermi_level_at_valence_band_top_eV": {"0": null, "-1": 3.19}, "formation_energy_with_fermi_level_in_mid_gap_eV": null, "growth_for_these_energies": {"favours_the_defect": "most", "chemical_potentials_from_elements_at_0_K_eV": {"Mo": null, "W": null}, "in_equilibrium_with": null}, "unpaired_electrons": {"0": 0, "-1": 1}}, "ground_state": {"method": "r²SCAN", "program": "our DFT code", "energy_above_hull_meV_per_atom": 0, "magnetic_order": "none"}, "notes_on_the_results": {"notes": ["Charges from +2 to −2 were calculated, in a supercell of 120 atoms whose images lie 10.2 Å apart. There, at one mean-value k-point, away from Γ, VASP relaxed 17 defect structures with PBEsol, and then, with r²SCAN, the best at each charge that the defect held. A relaxation stops, often at its first step in the second functional, once it is predicted to gain under 4 meV more in the first or 8 meV in the second, and that gain is counted. One that runs out of steps may have up to 50 meV left. The size correction (after Kumagai and Oba) uses a static permittivity of 11.0 to 12.2 by axis. Of two sites it is on the one that is lowest at a charge of 0, by 0.02 eV in PBEsol. Its other charges were started only there, and on another site its levels may differ.", "Aligned by the mean electrostatic potential, HSE06's valence-band top lies 0.78 eV below r²SCAN's, and its conduction-band bottom 0.39 eV above r²SCAN's, whose gap is 2.79 eV with the supercell's settings. These values leave out spin–orbit coupling, which hardly changes the ground state's gap. Unless it is said below, a deep level stays put while those edges move, so its depth changes by that edge's shift.", "The formation energies and levels are from single points in our DFT code with r²SCAN, at the same k-point, on the structures that VASP relaxed: the perfect cell's and the defect's at charges of +2, +1, 0, −1 and −2, and also as the trapped hole distorts it. The elements' energies are our DFT code's too, as the chemical potentials are. The structures, the spins, the orbitals that decide which states count and the relaxation that follows a capture are VASP's. So are r²SCAN's own gap and band edges above, and the energy by which the perfect crystal traps a carrier, which therefore compares only roughly with the energies here.", "At a charge of 0, it has 5 O at 1.65 to 2.03 Å, where W had 5 O at 1.69 to 2.02 Å. At a charge of −1, with one unpaired electron and 61% of the atoms' spin on one Mo, it has 5 O at 1.66 to 2.08 Å, where W had 5 O at 1.69 to 2.02 Å. At a charge of +1 the defect has the localised hole. 72% of its orbital is on one O, with 14% on another O nearby. The first O's bond to P, of 1.50 Å, lengthens by 0.07 Å, and its bond to Mo, of 2.16 Å, lengthens by 0.28 Å. The O moves 0.19 Å relative to those neighbours.", "At a charge of +2 it or the atoms near it can rearrange, but the best such structure that was found misses being stable by 0.20 eV where it comes nearest: it has 6 O at 1.80 to 2.00 Å, where W had 5 O at 1.69 to 2.02 Å, and lies 0.4 Å off the site, and one O atom has moved 0.9 Å off its site, and two O have formed a bond of 1.48 Å.", "The following capture's numbers are only for information, and aren't settled, since the energy of one of its two charges isn't. At a charge of +1 the defect can capture an electron from the conduction-band bottom, which frees 3.06 eV. The atoms then move, by 3.1 amu^½ Å in mass-weighted distance, and give 1.31 eV to phonons, so the emission peaks at 1.75 eV. Of that relaxation, 0.25 eV is the correction for the cell's size, mostly for the ions' polarisation beyond it. The motion and its forces are only those within the cell. By the forces that set off that motion, the phonons' mean energy is 81 meV, and so the Huang–Rhys factor is 16. That makes the band 0.77 eV wide at half its height in the cold, and 0.80 eV at 300 K. The two states' parabolas cross 0.59 eV up, which is the classical barrier to capture without light. Any error in HSE06's gap passes into these energies.", "A hole traps itself beside it by 0.89 eV, and in the perfect crystal by 0.81 eV, both by VASP, so the defect hardly binds it, and the energy and levels at a charge of +1 aren't counted.", "These numbers aren't settled, and are only for information. A localised carrier's energy is from an orbital of the distorted cell without it, and moves with its band edge from r²SCAN to HSE06. Counted from the valence-band top, the runs put the level (+1/0) at 0.90 eV.", "O₂ is taken as no richer than at 1000 K and 1 bar, and all else is at 0 K. With the Fermi level near enough to the conduction-band bottom its energy is below zero, so it would form until it had pushed the Fermi level back.", "By this method, the last electron at a charge of −1 is bound hardly more deeply, if at all, than one that traps itself in the perfect crystal, which gains 0.49 eV with its self-interaction avoided. So it may belong or pass to the host, and that charge may not be stable. An electron that might trap itself beside it wasn't sought. Only the nearest neighbours are listed, so longer bonds may be left out. In such a compound of W, HSE06's gap may be too wide as well as too narrow, and the levels' depths err with it. The edges' error also passes into the formation energies of charged states, and of those with a shallow or localised carrier.", "With two or more holes, this defect may have a lower structure than the search found, since the atoms around it can then bond or move in more ways than were tried. So the values that this is likeliest to change aren't given, and the others are for the structures that were found.", "A further or more stable competing phase may rule out the chemical potentials that this study found for its formation energies, so those potentials aren't given. That would shift all its formation energies alike, by up to some tenths of an eV, so some of them aren't given. The transition levels don't depend on the chemical potentials."]}, "run_times": {"this_property": ["Our DFT code, r²SCAN single point, 8 runs: from 30 s (60 atoms, 12 k-points) to 97 s (120 atoms, 1 k-point, spin-polarised, charged cell) on 4 vCPUs, summing to 8.0 min.", "Our DFT code, HSE06 single point with band energies (60 atoms, 8 k-points, bands at 2 k-points): 3.2 min on 32 vCPUs (AMD EPYC).", "Our DFT code, r²SCAN single point with band energies (60 atoms, 30 k-points, bands at 4 k-points): 20 s on 16 vCPUs (AMD EPYC).", "Our DFT code, r²SCAN single point with band energies (60 atoms, 30 k-points, bands at 12 k-points): 3.5 min on 4 vCPUs (Intel Xeon).", "Our DFT code, r²SCAN DFPT Γ-point phonons, permittivity and Born charges with their ground state (60 atoms, 12 k-points, further k-points of its own for the field's response): 6.3 min on 16 vCPUs (AMD EPYC).", "pydefect, finite-size charge corrections, 26 runs: 2 to 7 s each on 4 vCPUs (AMD EPYC), summing to 93 s.", "Its runs, timed or not, include those on the perfect crystal, and any on an element, but not those behind its hull of competing phases."]}}